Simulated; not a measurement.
{"formula": "NiPt3O6", "space_group": "Cmmm", "property": "band gap", "method": {"name": "HSE06, without phonons or spin–orbit coupling, but for the values that name the coupling", "program": "dft", "known_error": "In our tests on 44 magnetic insulators of 3d metals, HSE06 missed the measured gap, mostly an edge of absorption, by 0.7 eV on average, and was usually too wide."}, "notes": ["Whether the gap is direct is judged in the zone of the magnetic cell, which is twice as large as the crystal's primitive cell and folds its bands.", "HSE06 can hold up moments and open a false gap in a compound that is really a metal, as many with one d electron or a mixed valence are.", "That is with the moments along c, and is only an estimate, since a magnet's band edges may be other states in the two methods.", "The remaining notes are on the crystal's structure and ground state.", "r²SCAN+U can choose the wrong magnetic order, or give one to a crystal that really has none."], "structure": {"cell": {"a": 7.145, "b": 9.889, "c": 3.159}, "sites": [["Ni", "2a", 0, 0, 0], ["Pt", "2b", 0.5, 0, 0], ["Pt", "4f", 0.25, 0.25, 0.5], ["O", "4j", 0, 0.147, 0.5], ["O", "8p", 0.2104, 0.3727, 0]], "relaxed_in": "r²SCAN+U (U = 2.4 eV on Ni)", "starting_structure": "a calculated one from the Materials Project"}, "values": {"band_gap_eV": 1.11, "gap_type": "indirect", "least_direct_gap_eV": 1.15, "band_gap_with_spin_orbit_eV": 1.03, "sizes_of_the_largest_moments_within_atomic_spheres_μB": {"Ni": 1.75}}, "ground_state": {"method": "r²SCAN+U", "program": "dft", "energy_above_hull_meV_per_atom": 0, "band_gap_eV": 0.48, "band_gap_with_spin_orbit_eV": 0.4, "magnetic_order": "antiferromagnetic"}, "notes_on_the_results": {"notes": ["The gap with spin–orbit coupling is HSE06's, less the 0.08 eV that the coupling takes from the gap in r²SCAN+U on this structure."]}, "run_times": {"this_property": ["HSE06 single point with band energies (20 atoms, 45 k-points, bands at 8 k-points, spin-polarised): 60 s on 16 vCPUs (AMD EPYC)."]}}